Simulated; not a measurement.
{"material": "amorphous SiO₂/largely crystalline HfO₂ with an oxide layer of 50% B and 50% In", "family": "dipole layers between amorphous silica and largely crystalline hafnia", "design": {"dopant": "B", "codopant": "In", "share": 50}, "added_cations_1e14_per_cm2": {"B": 3.63, "In": 3.63}, "method": "Learned potentials made this structure. NEP89 quenched the two films, and PET-MAD relaxed them, and then, with every mass set to 25 u, melted the middle of the stack at 5000 K, held it at 3200 K for 4.5 ps, cooled it to 1400 K in 9 ps and then to 100 K, and relaxed it. r²SCAN at 500 eV (PAW, Γ point, dipole correction) then relaxed it for up to 12 steps, towards 0.12 eV/Å. Atoms tagged 0 stayed where the potentials put them, and those tagged 2 moved as one body. The undoped stacks' and crystalline oxides' values were calculated beforehand in the DFT code, with the same PAW files. A threshold shift is the vacuum step of a blank, which is the same stack with a layer of HfO₂, less this stack's.", "check_against_measurements": "This method missed its check: for six elements, differences between mean shifts were 0.32 V off, where 0.25 was allowed and predicting no change gives 0.44. That supports a large change's direction, and not its size. The other quantities are unchecked. No measured shift was compared for B. No measured shift was compared for In.", "limits": "There is no silicon channel, gate metal or fixed charge, and the layer was put at the interface by hand. The potentials have no explicit long-range electrostatics. PET-MAD's energies favour large dipoles more than r²SCAN's do, so it probably exaggerates differences between layers. The slab's free faces can set its gap. The melt's height is fixed by an assumed volume for each oxide, which the added thickness mostly repeats.", "note": "This is one small glass. Its step scatters from glass to glass by 0.6 to 1.2 V, depending on the layer, so only the mean of many is a prediction. A state's shares are as the DFT code divides it among the atoms, and another division would give other shares.", "zero_of_the_shifts": "The blank only adds HfO₂ to HfO₂, which should shift nothing, yet its vacuum step lies 0.26 ± 0.05 V from that of the stack with no layer, for an unknown cause. So the zero of these shifts is unsure by about that much, and those from the blank were mostly more negative than the measured ones. This layer's mean shift is negative from the blank and positive from the stack with no layer, so the calculation doesn't show which way it moves a threshold.", "threshold_shift_of_all_cells_V": {"mean": -0.071, "standard_error": 0.074, "cells": 126, "mean_from_the_stack_with_no_layer": 0.189}, "r2SCAN": {"vacuum_step_hafnia_less_silica_eV": -1.162, "slab_gap_eV": 3.704, "highest_filled_state_shares": {"O": 0.95, "Si": 0.0, "Hf": 0.04, "In": 0.01, "B": 0.0}, "lowest_empty_state_shares": {"O": 0.53, "Si": 0.08, "Hf": 0.02, "In": 0.36, "B": 0.01}, "threshold_shift_V": -0.207, "largest_force_left_eV_per_angstrom": 0.105, "dopants": {"B": {"effective_coordination_number": 2.98, "oxygen_bond_angstrom": 1.368, "share_of_its_oxygens_on_Si": 0.4, "share_of_its_oxygens_on_Hf": 0.3}, "In": {"effective_coordination_number": 4.9, "oxygen_bond_angstrom": 2.145, "share_of_its_oxygens_on_Si": 0.39, "share_of_its_oxygens_on_Hf": 0.61}}, "Si_O_Si_bridges": 42, "oxygens_on_one_Si": 12, "O_O_bonds": 0}, "structure_from_the_learned_potentials": {"cell_angstrom": [10.5, 10.5, 29.0], "elements": "O O Si O O O O Si Si O O Si O O O Si O O Si Si Si O O Si O O O Si O O Si Si O O O O O Si Si O O O Si Si O O Si O O Si O O O O O O O O O Si O Si Si O O O O Si Si O O Si Hf O O O Hf Hf O O O Hf O Hf O Hf Hf O O Hf Hf O O O O Hf O O O O Hf Hf O Hf Hf O O O O O O O O O Hf Hf Hf Hf O O O O O Hf O O Hf O O O O Hf O O O Hf Hf O O O Hf O O O In In O B O O O O B O In O O B O B O O In O", "tags": "10001011101011000110110111110011001110110101000100010101111001010000100011221212111121222222212221121212211211221112122212211111111212221122122111111111111111111111", "positions_angstrom": [[7.79, 9.721, 10.517], [0.514, 7.755, 8.12], [7.578, 5.099, 6.159], [5.448, 2.96, 7.513], [0.152, 9.748, 10.731], [6.96, 9.418, 5.942], [10.088, 8.135, 12.782], [6.572, 0.181, 15.155], [2.58, 0.598, 9.51], [1.35, 4.02, 5.574], [1.462, 9.764, 13.073], [0.034, 3.964, 6.559], [1.185, 1.412, 9.543], [3.878, 0.142, 13.375], [3.249, 5.728, 5.805], [6.077, 6.374, 8.412], [7.47, 6.648, 5.585], [9.848, 6.286, 9.812], [10.313, 0.725, 10.113], [3.808, 7.034, 6.569], [5.69, 3.018, 11.047], [9.705, 1.604, 11.312], [5.039, 7.69, 5.74], [5.247, 0.515, 12.503], [0.875, 5.562, 11.817], [5.442, 10.385, 11.002], [6.781, 1.974, 10.362], [5.356, 5.925, 11.488], [6.71, 7.757, 7.845], [0.316, 5.029, 7.75], [6.712, 0.328, 9.966], [2.44, 0.462, 12.684], [4.504, 6.445, 7.943], [2.979, 3.756, 7.646], [1.723, 1.757, 13.332], [2.806, 0.413, 11.115], [7.071, 5.717, 15.937], [4.164, 3.02, 8.47], [9.795, 5.524, 11.249], [5.274, 1.015, 15.638], [4.05, 3.232, 5.322], [1.988, 6.021, 9.505], [5.555, 2.891, 5.906], [0.766, 8.85, 11.949], [9.461, 0.794, 8.753], [3.743, 1.508, 8.878], [9.966, 0.881, 7.223], [5.879, 7.039, 12.571], [0.534, 10.145, 6.911], [2.902, 4.169, 6.054], [2.411, 9.718, 8.65], [6.022, 6.394, 10.039], [6.595, 4.036, 5.394], [6.021, 4.447, 11.763], [0.008, 2.388, 6.946], [7.94, 8.1, 13.974], [8.563, 6.193, 11.992], [3.702, 5.897, 11.503], [1.904, 7.87, 11.37], [0.559, 6.25, 8.761], [9.084, 4.483, 5.993], [9.519, 7.785, 14.316], [1.488, 8.949, 7.564], [4.642, 3.591, 9.909], [8.576, 0.774, 6.413], [6.12, 1.372, 5.731], [6.996, 5.216, 7.694], [7.029, 0.372, 6.667], [2.168, 6.285, 11.101], [2.605, 8.134, 6.678], [6.599, 0.377, 8.292], [6.583, 7.89, 6.221], [1.86, 1.72, 18.369], [3.216, 9.091, 20.001], [6.519, 5.593, 23.67], [1.6, 0.345, 21.864], [4.106, 3.88, 19.514], [2.711, 9.092, 22.146], [4.211, 7.366, 15.426], [9.377, 3.844, 21.666], [9.716, 6.257, 14.817], [1.563, 5.687, 18.357], [5.754, 8.994, 19.769], [9.436, 3.991, 19.422], [4.077, 2.095, 23.634], [0.524, 9.396, 17.091], [0.125, 0.342, 23.251], [4.13, 0.346, 21.67], [9.326, 2.095, 23.626], [2.714, 2.095, 22.155], [7.961, 5.592, 22.142], [9.324, 5.598, 23.622], [6.521, 9.088, 23.671], [5.328, 5.591, 19.702], [1.268, 2.093, 23.678], [5.376, 0.34, 23.255], [4.128, 3.842, 21.671], [8.482, 9.084, 19.964], [8.011, 3.92, 17.899], [6.847, 3.841, 21.863], [4.332, 7.415, 19.485], [5.374, 7.34, 23.248], [9.123, 10.084, 17.724], [5.375, 3.841, 23.256], [7.963, 2.092, 22.148], [8.232, 7.229, 17.977], [2.436, 3.773, 18.171], [1.598, 3.843, 21.865], [2.87, 5.686, 19.969], [6.628, 9.262, 15.984], [9.375, 7.342, 21.659], [6.847, 0.342, 21.861], [0.529, 7.622, 18.253], [5.336, 3.748, 17.871], [8.939, 4.94, 16.062], [0.122, 3.843, 23.254], [6.668, 2.353, 18.407], [2.711, 5.595, 22.148], [1.267, 5.596, 23.672], [9.379, 0.347, 21.663], [5.626, 7.551, 17.84], [4.125, 7.34, 21.664], [6.52, 2.089, 23.675], [4.633, 0.197, 19.678], [0.028, 2.306, 19.069], [0.871, 10.419, 18.994], [9.536, 0.44, 19.503], [8.171, 2.121, 19.892], [5.413, 2.203, 19.911], [10.205, 8.736, 15.42], [10.367, 4.82, 17.512], [0.122, 7.342, 23.246], [6.417, 10.471, 13.506], [1.594, 7.343, 21.854], [4.077, 9.091, 23.621], [7.961, 9.092, 22.14], [7.085, 8.963, 18.111], [8.881, 3.19, 15.245], [6.845, 7.342, 21.853], [1.269, 9.09, 23.671], [9.457, 7.198, 19.549], [9.326, 9.094, 23.616], [4.076, 5.596, 23.626], [2.887, 2.058, 20.082], [6.568, 5.64, 18.028], [3.492, 0.14, 16.005], [7.921, 1.048, 15.406], [0.398, 2.058, 13.598], [0.232, 5.54, 19.887], [3.162, 6.808, 17.593], [6.408, 0.408, 18.264], [5.099, 2.121, 12.284], [8.948, 1.866, 15.009], [1.512, 0.705, 16.551], [6.191, 7.314, 14.885], [10.375, 3.144, 12.939], [8.184, 5.588, 20.009], [9.84, 2.918, 11.705], [10.093, 1.335, 14.431], [3.392, 7.624, 16.453], [2.608, 8.793, 16.46], [9.469, 3.947, 10.93], [7.688, 8.058, 11.811], [3.657, 0.701, 18.026]]}, "structure_after_r2SCAN": {"cell_angstrom": [10.5, 10.5, 29.0], "elements": "O O Si O O O O Si Si O O Si O O O Si O O Si Si Si O O Si O O O Si O O Si Si O O O O O Si Si O O O Si Si O O Si O O Si O O O O O O O O O Si O Si Si O O O O Si Si O O Si Hf O O O Hf Hf O O O Hf O Hf O Hf Hf O O Hf Hf O O O O Hf O O O O Hf Hf O Hf Hf O O O O O O O O O Hf Hf Hf Hf O O O O O Hf O O Hf O O O O Hf O O O Hf Hf O O O Hf O O O In In O B O O O O B O In O O B O B O O In O", "tags": "10001011101011000110110111110011001110110101000100010101111001010000100011221212111121222222212221121212211211221112122212211111111212221122122111111111111111111111", "positions_angstrom": [[7.886, 9.808, 10.492], [0.514, 7.755, 8.12], [7.578, 5.099, 6.159], [5.448, 2.96, 7.513], [0.246, 9.792, 10.612], [6.96, 9.418, 5.942], [10.122, 8.265, 12.599], [6.759, 0.568, 14.875], [2.577, 0.608, 9.482], [1.35, 4.02, 5.574], [1.541, 9.799, 12.984], [0.034, 3.964, 6.559], [1.207, 1.465, 9.513], [4.082, 0.001, 13.251], [3.249, 5.728, 5.805], [6.077, 6.374, 8.412], [7.47, 6.648, 5.585], [9.86, 6.301, 9.819], [10.34, 0.769, 10.086], [3.808, 7.034, 6.569], [5.705, 3.075, 11.003], [9.75, 1.653, 11.284], [5.039, 7.69, 5.74], [5.359, 0.563, 12.354], [0.922, 5.688, 11.832], [5.49, 10.399, 10.874], [6.814, 2.031, 10.337], [5.408, 5.984, 11.486], [6.71, 7.757, 7.845], [0.316, 5.029, 7.75], [6.784, 0.381, 9.931], [2.632, 0.401, 12.643], [4.504, 6.445, 7.943], [2.979, 3.756, 7.646], [2.129, 1.692, 13.484], [2.865, 0.423, 11.066], [7.28, 6.024, 15.708], [4.164, 3.02, 8.47], [9.844, 5.588, 11.284], [5.464, 1.45, 15.25], [4.05, 3.232, 5.322], [1.993, 6.01, 9.492], [5.555, 2.891, 5.906], [0.86, 8.916, 11.823], [9.461, 0.794, 8.753], [3.743, 1.508, 8.878], [9.966, 0.881, 7.223], [5.954, 7.136, 12.504], [0.534, 10.145, 6.911], [2.902, 4.169, 6.054], [2.411, 9.718, 8.65], [6.061, 6.403, 10.023], [6.595, 4.036, 5.394], [6.035, 4.484, 11.755], [0.008, 2.388, 6.946], [8.041, 8.308, 13.868], [8.597, 6.242, 12.008], [3.751, 5.949, 11.487], [2.001, 7.938, 11.262], [0.559, 6.25, 8.761], [9.084, 4.483, 5.993], [9.631, 8.065, 14.182], [1.488, 8.949, 7.564], [4.654, 3.641, 9.874], [8.576, 0.774, 6.413], [6.12, 1.372, 5.731], [6.996, 5.216, 7.694], [7.029, 0.372, 6.667], [2.226, 6.338, 11.071], [2.605, 8.134, 6.678], [6.599, 0.377, 8.292], [6.583, 7.89, 6.221], [2.054, 2.213, 18.04], [3.417, 9.565, 19.638], [6.723, 6.074, 23.32], [1.804, 0.826, 21.514], [4.309, 4.347, 19.174], [2.915, 9.572, 21.796], [4.29, 7.82, 15.079], [9.581, 4.324, 21.316], [9.974, 6.571, 14.669], [1.752, 6.149, 18.022], [5.942, 9.433, 19.41], [9.669, 4.444, 19.107], [4.281, 2.576, 23.284], [0.704, 9.876, 16.782], [0.329, 0.822, 22.901], [4.334, 0.826, 21.32], [9.53, 2.575, 23.276], [2.918, 2.575, 21.805], [8.165, 6.073, 21.792], [9.528, 6.078, 23.272], [6.725, 9.568, 23.321], [5.515, 6.069, 19.411], [1.472, 2.574, 23.328], [5.58, 0.82, 22.905], [4.332, 4.322, 21.321], [8.683, 9.558, 19.627], [8.255, 4.29, 17.578], [7.05, 4.321, 21.513], [4.523, 7.87, 19.126], [5.578, 7.82, 22.899], [9.307, 10.581, 17.403], [5.579, 4.322, 22.906], [8.167, 2.572, 21.798], [8.444, 7.715, 17.652], [2.652, 4.245, 17.825], [1.801, 4.324, 21.515], [3.057, 6.158, 19.617], [6.788, 9.69, 15.745], [9.579, 7.822, 21.309], [7.051, 0.822, 21.511], [0.721, 8.098, 17.918], [5.569, 4.227, 17.575], [9.125, 5.207, 15.782], [0.326, 4.323, 22.904], [6.863, 2.794, 18.114], [2.915, 6.075, 21.798], [1.471, 6.076, 23.322], [9.583, 0.827, 21.314], [5.841, 7.957, 17.465], [4.329, 7.821, 21.314], [6.724, 2.57, 23.325], [4.821, 0.654, 19.329], [0.243, 2.767, 18.777], [1.064, 10.882, 18.672], [9.743, 0.916, 19.182], [8.373, 2.586, 19.574], [5.608, 2.665, 19.599], [10.316, 9.107, 15.185], [10.575, 5.215, 17.215], [0.326, 7.823, 22.896], [6.649, 10.706, 13.26], [1.798, 7.824, 21.504], [4.281, 9.571, 23.271], [8.165, 9.572, 21.79], [7.282, 9.424, 17.797], [9.19, 3.507, 14.848], [7.049, 7.822, 21.503], [1.473, 9.57, 23.321], [9.673, 7.685, 19.207], [9.53, 9.574, 23.266], [4.28, 6.076, 23.276], [3.094, 2.53, 19.734], [6.85, 6.083, 17.812], [3.658, 0.642, 15.666], [8.103, 1.436, 15.092], [0.8, 2.108, 13.521], [0.429, 6.022, 19.554], [3.322, 7.305, 17.27], [6.586, 0.867, 17.941], [5.03, 2.142, 12.16], [9.194, 2.164, 14.726], [1.688, 1.2, 16.264], [6.286, 7.63, 14.818], [10.973, 3.112, 12.664], [8.374, 6.052, 19.631], [10.079, 2.942, 11.647], [10.344, 1.524, 14.292], [3.512, 8.109, 16.127], [2.754, 9.289, 16.133], [9.549, 3.999, 11.016], [7.768, 8.121, 11.74], [3.868, 1.204, 17.676]]}, "run_times": ["melt and quench of 2 cells with the learned potential PET-MAD, 64 runs (164 atoms): 2,041 to 6,182 s each on 4 vCPUs (AMD EPYC, Intel Xeon).", "r²SCAN relaxation, 128 runs (164 atoms): 115 to 1,090 s each on 16 vCPUs (AMD EPYC, Intel Xeon).", "HSE06 single point, 4 runs (164 atoms): 442 to 849 s each on 16 vCPUs (AMD EPYC, Intel Xeon)."]}